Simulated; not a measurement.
{"film": "amorphous In–Ga–Zn oxide (In:Ga:Zn = 2:1:3)", "defect": "an oxygen vacancy", "method": "Plane-wave PAW DFT in VASP 6.6.1, with the potentials In_d, Ga_d_GW, Zn, O and H, at 450 eV, in a periodic amorphous cell of about 72 metal atoms, made self-consistent at the one k-point (¼, ¼, ¼). Each run begins with a rough one in PBEsol, which in a charged cell gives a BRMIX warning, as it starts from neutral atoms. Every run is a single point at a structure that r²SCAN relaxed in our DFT code, in a cell that a learned potential had quenched. A defect's structure is a minimum from a search about one site. It needn't be the lowest there, nor its charge the stable one. The cell has one defect for about 100 O, and a uniform background cancels any charge. Its O are matched to the perfect film's by the least movement, which also names any vacant site, and a distance from the defect is from the nearest of that site and its H. The O K edge is the absorption of X-rays by one O's 1s electron, in the dipole approximation, as the mean of three polarisations. The cell is made self-consistent, without spin, with a whole 1s electron or half of one taken from that O and from the cell, in the meta-GGA r²SCAN or LAK. With that density held, the empty levels are found at four special k-points. A line's energy is its level, plus the cost in total energy of the whole hole in the same functional, plus one constant for each method, which puts crystalline ZnO's highest peak at 537.6 eV, the median of seven published spectra, which span 1.1 eV. Lines are Gaussians, 1 eV wide at half height, and there are no vibrations or excitations of a second electron. Everything is for 528 to 548 eV. The edge is where the cross-section first reaches 0.25 Mb, the mean energy is weighted by it, and a peak is a maximum that stands out by 3% of the highest. An initial-state shift is the depth of r²SCAN's 1s level with no hole, less the mean in the perfect cell. For that, the levels of the half of the atoms that lie furthest from the defect are aligned with the perfect cell's. The O is the hydroxyl's, or at a vacancy the one within 4 Å whose level the vacancy changes most, up or down. It's compared with the O at the same site of the perfect film. A film's spectrum would be the mean over all its O. The initial-state shifts aren't corrected for the charged defect's periodic images or background. In, Ga and Zn count as bonded to O within 2.65, 2.35 and 2.5 Å, and to H within 2.45, 2.2 and 2.25, and H to O within 1.3.", "film's_making": "The film is modelled by 7 cubic, periodic and stoichiometric cells of 162 atoms, with no surface and no hydrogen of their own. A learned potential cooled each from a melt, at 10 K/ps from 1,900 to 700 K, at no pressure. 3 more of this film's cells were dropped for beginning to crystallise. r²SCAN relaxed the cells to zero pressure, though a cube keeps a shear stress of about 1 GPa, and aged them: it put a vacancy (neutral, and +2) or a proton at each O, or a hydride beside each metal atom, relaxed, undid that and relaxed again, and kept any form that was over 0.04 eV lower with no O–O or metal–metal bond. A wider search can still find lower ones. A sputtered or ALD film isn't made so, and its structure may differ.", "known_errors": "At three sites in r²SCAN with a whole hole, a 3×3×3 mesh in place of the four k-points changed the cross-section by 1% on average, and moved the edge and peaks by at most 0.1 eV, though a faint peak can come or go. No larger cell was tried, and no second code has repeated a spectrum.", "lab_check": "Six measured peaks of crystalline β-Ga₂O₃, In₂O₃ and Mg(OH)₂ were compared with our nearest ones. On the scale that we had fixed beforehand, from the highest peaks of ZnO and MgO, r²SCAN's with a whole hole were 1.0 eV off on average, or 30% of the peaks' spacing, which misses our bar of 15%. That matched different peaks of MgO, so after seeing the spectra we set the scale here on ZnO alone. On it the miss is 0.5 eV (15%) with a whole hole in either functional, which is no fresh test. Half a hole does as well on the oxides, but gives no separate first peak in the hydroxide. The heights weren't checked, and we found no measured spectrum of a film like these or of a defect.", "series": "O K edges: oxygen vacancies in amorphous In–Ga–Zn oxide (In:Ga:Zn = 2:1:3)", "cell": {"name": "cell 3, site 121", "atoms_with_no_defect": "In24 Ga12 Zn36 O90", "side_Å": 12.69, "film's_density_g/cm³": 6.06}, "charge": "+2", "metals_about_the_vacant_site_in_the_perfect_film": "In2Zn2", "atoms_within_4_Å_of_the_defect_or_described_below,_by_their_numbers_in_this_cell,_xyz_in_Å": "the vacant site: 0.00 0.00 0.00; In 22: -1.81 0.58 1.42; In 5: 2.36 -0.56 0.25; Zn 41: 0.74 1.23 -2.11; O 123: 1.90 -0.33 -1.87; O 122: 1.44 -2.43 0.30; O 119: 0.91 2.59 -0.74; O 125: -2.39 -2.04 0.54; O 151: -3.23 0.50 -0.07; O 124: -1.30 2.56 1.60; O 89: 2.23 -0.61 2.36; O 81: -1.13 -0.21 3.11; O 85: 1.76 2.12 1.89; O 143: -0.91 1.17 -3.05; O 121: -0.01 -2.81 -1.99; Zn 58: -1.62 -2.87 -1.02; Zn 69: -2.57 1.24 -2.00; O 118: -2.65 -1.46 -2.20; Zn 42: 1.39 -1.73 -3.02; O 108: 3.66 1.05 -0.46; Ga 29: -3.63 -1.23 -0.64; In 3: -0.84 3.81 -0.21", "O": "atom 151", "is": "the most changed O within 4 Å", "neighbours_(and_how_many_O_each_metal_has)": "Ga at 1.87 Å (4 O), Zn at 2.03 Å (4 O), In at 2.06 Å (3 O), Zn at 2.17 Å (4 O)", "from_the_defect_Å": 3.27, "in_the_perfect_film": "Ga at 1.91 Å (4 O), Zn at 2.00 Å (4 O), Zn at 2.11 Å (4 O), In at 2.17 Å (4 O)", "moved_from_there_Å": 0.14, "initial-state_shift_in_r²SCAN_eV": 1.29, "of_which_the_change_from_the_perfect_film_eV": 0.62, "absorption_in_the_perfect_film": {"cross-section_in_Mb_at_every_0.5_eV_from_528_eV": {"r²SCAN, whole hole": "0.00 0.00 0.00 0.00 0.00 0.01 0.04 0.10 0.21 0.39 0.59 0.77 0.92 1.00 1.06 0.97 0.82 0.83 1.03 1.03 0.72 0.57 0.58 0.64 0.66 0.59 0.50 0.41 0.34 0.33 0.32 0.29 0.26 0.27 0.35 0.40 0.38 0.37 0.39 0.37 0.32", "r²SCAN, half a hole": "0.00 0.00 0.00 0.00 0.00 0.02 0.06 0.15 0.28 0.42 0.56 0.68 0.81 0.96 1.06 1.00 0.86 1.02 1.32 1.21 0.91 0.78 0.80 0.87 0.85 0.78 0.65 0.51 0.46 0.42 0.39 0.33 0.32 0.39 0.44 0.44 0.44 0.46 0.43 0.37 0.36", "LAK, whole hole": "0.00 0.00 0.00 0.00 0.00 0.01 0.06 0.13 0.23 0.42 0.61 0.78 0.89 0.97 1.01 0.93 0.81 0.84 1.02 0.94 0.64 0.53 0.55 0.63 0.64 0.56 0.47 0.39 0.33 0.32 0.30 0.28 0.26 0.27 0.35 0.38 0.35 0.36 0.38 0.36 0.31"}, "peaks_in_eV_(and_Mb)": {"r²SCAN, whole hole": "535.0 (1.06), 537.2 (1.09), 539.8 (0.66), 545.5 (0.40)", "r²SCAN, half a hole": "535.1 (1.06), 537.1 (1.34), 539.6 (0.87), 546.5 (0.46)", "LAK, whole hole": "534.9 (1.02), 537.1 (1.04), 539.8 (0.65), 545.4 (0.39), 547.1 (0.38)"}, "edge_eV": {"r²SCAN, whole hole": 532.13, "r²SCAN, half a hole": 531.91, "LAK, whole hole": 532.05}, "mean_energy_eV": {"r²SCAN, whole hole": 538.5, "r²SCAN, half a hole": 538.74, "LAK, whole hole": 538.43}}, "absorption_with_the_defect": {"cross-section_in_Mb_at_every_0.5_eV_from_528_eV": {"r²SCAN, whole hole": "0.00 0.00 0.00 0.00 0.00 0.06 0.26 0.36 0.27 0.40 0.57 0.68 0.77 0.78 0.73 0.74 0.74 0.73 0.80 0.95 0.96 0.72 0.55 0.52 0.57 0.65 0.73 0.68 0.53 0.44 0.40 0.32 0.26 0.23 0.27 0.35 0.37 0.35 0.35 0.37 0.40", "r²SCAN, half a hole": "0.00 0.00 0.00 0.00 0.01 0.10 0.32 0.41 0.43 0.49 0.54 0.63 0.73 0.76 0.77 0.79 0.79 0.81 1.00 1.17 1.04 0.81 0.69 0.67 0.72 0.85 0.90 0.80 0.69 0.62 0.49 0.37 0.30 0.31 0.39 0.42 0.40 0.40 0.42 0.45 0.42", "LAK, whole hole": "0.00 0.00 0.00 0.00 0.01 0.13 0.34 0.28 0.27 0.45 0.57 0.65 0.72 0.73 0.70 0.70 0.70 0.73 0.83 0.95 0.88 0.64 0.50 0.50 0.56 0.64 0.70 0.63 0.51 0.43 0.38 0.31 0.25 0.23 0.27 0.34 0.36 0.34 0.35 0.38 0.40"}, "peaks_in_eV_(and_Mb)": {"r²SCAN, whole hole": "531.4 (0.37), 534.3 (0.79), 537.8 (1.00), 541.1 (0.73)", "r²SCAN, half a hole": "537.5 (1.17), 540.9 (0.90)", "LAK, whole hole": "531.1 (0.36), 534.3 (0.74), 537.6 (0.96), 541.0 (0.70)"}, "edge_eV": {"r²SCAN, whole hole": 530.97, "r²SCAN, half a hole": 530.84, "LAK, whole hole": 530.75}, "mean_energy_eV": {"r²SCAN, whole hole": 538.6, "r²SCAN, half a hole": 538.79, "LAK, whole hole": 538.54}}, "change_from_the_perfect_film_eV": {"edge": {"r²SCAN, whole hole": -1.16, "r²SCAN, half a hole": -1.06, "LAK, whole hole": -1.3}, "mean energy": {"r²SCAN, whole hole": 0.1, "r²SCAN, half a hole": 0.05, "LAK, whole hole": 0.11}}, "run_times": ["r²SCAN ground state, with core levels and field gradients, in VASP, 2 runs (161 to 162 atoms): 637 to 943 s each on 16 vCPUs (AMD EPYC, Intel Xeon).", "r²SCAN single point with a core hole, and its absorption at that density, in VASP, 2 runs (161 to 162 atoms): 2,158 to 2,486 s each on 16 vCPUs (AMD EPYC, Intel Xeon).", "r²SCAN single point with half a core hole, and its absorption at that density, in VASP, 2 runs (161 to 162 atoms): 2,120 to 2,885 s each on 16 vCPUs (AMD EPYC, Intel Xeon).", "LAK single point with a core hole, and its absorption at that density, in VASP, 2 runs (161 to 162 atoms): 2,045 to 2,325 s each on 16 vCPUs (AMD EPYC, Intel Xeon).", "LAK ground state, with core levels and field gradients, in VASP, 2 runs (161 to 162 atoms): 561 to 962 s each on 16 vCPUs (AMD EPYC, Intel Xeon)."]}